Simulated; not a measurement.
{"formula": "ScIr2Si4", "space_group": "Pnma", "property": "optical response and colour of a metal", "method": {"name": "r²SCAN", "program": "dft", "known_error": "In our tests on 21 metals, its reflectance near 633 nm missed the measured one by 4 percentage points in the median, but by 19 to 28 in copper, TiN and AuAl₂, and in an earlier test by 38 in VN."}, "notes": ["The spectrum is that of independent particles, without local fields or spin–orbit coupling. The free electrons' damping isn't calculated, but taken as 0.1 eV. The transitions between bands are smeared by 0.1 eV, and their lifetimes, which would smooth peaks and dips, are left out.", "A reflectance is a flat surface's at normal incidence, and the colour is that of its mirror reflection in daylight. They and ε are means over polarisations. The film is free-standing and has that mean ε, and the sunlight is AM1.5G. The sphere is far smaller than the wavelength, and a value for a range is a mean over photon energy.", "The lowest plasmon is taken as the first energy at which ε₁ rises through zero with an ε₂ under 2, or under 5 if that zero is sharp. The strongest peak of energy loss can lie far higher. Over 8 eV ε₁ often grazes zero, so the plasmon can be many eV wide, and another zero could have counted. Its energy hasn't been tested against measurement."], "values": {"unscreened_plasma_energy_of_free_electrons_eV": 3.24, "least_unscreened_plasma_energy_over_polarisations_eV": 1.8, "polarisation_of_plasmon_and_onset": "along b", "lowest_plasmon_eV": 21.04, "interband_onset_eV": null, "reflectance_percent": {"450 nm": 44, "550 nm": 45, "633 nm": 42, "650 nm": 42}, "permittivity_at_633_nm": {"ε1": 10, "ε2": 13}, "interband_ε2": {"0.5 eV": 40, "0.75 eV": 25, "1 eV": 22, "1.25 eV": 17, "1.5 eV": 15, "2 eV": 13, "3 eV": 16, "5 eV": 9.8}, "colour_CIELAB": {"L*": 72, "a*": -2, "b*": 0, "C*": 2}, "sunlight_absorbed_by_an_opaque_piece_percent": 52, "daylight_through_a_10_nm_film_percent": 28, "width_of_hyperbolic_range_eV": 0.0, "absorption_of_a_small_sphere_in_water_um2_per_um3": {"400 to 700 nm": 11, "700 to 1350 nm": 6.4}, "mean_interband_ε2_from_800_to_2500_nm": 22}, "structure": {"cell": {"a": 16.116, "b": 3.997, "c": 6.508}, "sites": [["Sc", "4c", 0.141, 0.25, 0.004], ["Ir", "4c", 0.2145, 0.25, 0.5377], ["Ir", "4c", 0.4669, 0.25, 0.7498], ["Si", "4c", 0.065, 0.25, 0.4632], ["Si", "4c", 0.3063, 0.25, 0.2429], ["Si", "4c", 0.3187, 0.25, 0.8231], ["Si", "4c", 0.4635, 0.25, 0.3732]], "relaxed_in": "r²SCAN", "starting_structure": "a calculated one from the Alexandria database"}, "ground_state": {"method": "r²SCAN", "program": "dft", "energy_above_hull_meV_per_atom": 37, "magnetic_order": "none"}, "notes_on_the_results": {"notes": ["The free electrons' plasma energy is 3.24 eV (1.8 along a, 4.7 along b and 2.5 along c). The plasmon is given for light polarised along b, where the crystal conducts best. That polarisation's ε₁ first rises through zero at 1.22 eV, but with an ε₂ of 16 that is too damped to count as a plasmon. The lowest zero that is sharp, or has little loss, is the plasmon at 21.04 eV.", "Up to 8 eV, the mean ε₂ of the transitions between bands has local peaks of 16 at 3.0 eV and 13 at 6.8 eV. For light polarised along b, the ε₂ of the transitions between bands is already over 1 at 0.3 eV, the lowest energy that is looked at, so no onset is given. A clear window, in which it stays under 1 just above the plasmon, is looked for only where the plasmon lies under 5 eV.", "The absorption of a small sphere of it in water has no strong, clear peak between 0.5 and 5 eV, but rises to 37 μm² per μm³ by 5 eV. The sphere's plasmon needs ε₁ near −3.5 and a small ε₂.", "From 0.33 eV to 1.21 eV, ε₁ is negative for one polarisation and positive for another, and that is the widest of several such stretches. But to count as hyperbolic it has to be larger in size than ε₂ in both, and no such range is 0.05 eV wide. Within that stretch it comes nearest at 0.84 eV, where ε is 12 + 22i along a, −21 + 23i along b and 6.4 + 32i along c."]}, "run_times": {"this_property": ["r²SCAN single point with independent-particle optics (28 atoms, 140 k-points, 70-point k-mesh for the optics, 311 bands, k·p interpolation between the k-points): 1.9 min on 16 vCPUs (Intel Xeon)."]}}